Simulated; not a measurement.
{"formula": "EuHfF7", "space_group": "P2_1", "property": "effective masses", "method": {"name": "r²SCAN without spin–orbit coupling or phonons, as the bare bands' conductivity masses, averaged over each edge's carriers at 300 K", "program": "The DFT code and BoltzTraP2 26.3.1"}, "notes": ["A carrier's mass is the harmonic mean over directions.", "The distance to the next band is the least at one k-point, among the states within 0.1 eV of the edge.", "A density-of-states mass is that of one band with both spins which would hold as many carriers.", "Spin–orbit coupling on its heavy atoms can change the masses markedly.", "The moments are held in their order, which a real crystal may have lost at 300 K. Another order, even of nearly the same energy, can halve or double a heavy mass.", "Values are capped at 50 mₑ. A heavier mass is only rough, and the interpolation's noise can make it far too light.", "The remaining notes are on the crystal's structure and ground state.", "r²SCAN puts Eu's filled 4f levels too high, which narrows the gap of a compound of divalent Eu or closes it, and its volume can be 5% too small. It also binds trivalent Eu too weakly, by about 0.6 eV for each Eu atom beyond its usual error, in our test against measurement.", "Beside the open 4f shell of trivalent Ce, Eu or Yb, the gap in r²SCAN usually opens at the 4f levels, and was 4 to 8 times too narrow in our tests on five oxides.", "With spin–orbit coupling a gap in r²SCAN is usually too narrow, so it needn't be nearer the real one than the gap without.", "r²SCAN can choose the wrong magnetic order, or give one to a crystal that really has none."], "caution": "Some of these results are doubtful; see the notes after them.", "structure": {"cell": {"a": 6.154, "b": 5.775, "c": 8.298, "beta": 102.7}, "sites": [["Eu", "2a", 0.154, 0, 0.1878], ["Hf", "2a", 0.3142, 0.9901, 0.7254], ["F", "2a", 0.0494, 0.3125, 0.0269], ["F", "2a", 0.0703, 0.2234, 0.7132], ["F", "2a", 0.1025, 0.7216, 0.7068], ["F", "2a", 0.2649, 0.0002, 0.4795], ["F", "2a", 0.3596, 0.9855, 0.9713], ["F", "2a", 0.4483, 0.2512, 0.2661], ["F", "2a", 0.4409, 0.7258, 0.2565]], "relaxed_in": "r²SCAN", "starting_structure": "a calculated one from the Materials Project"}, "values": {"electron_mass_mₑ": "over 50", "electron_masses_by_direction_mₑ": {"along b": 24, "along c": "over 50", "normal to the bc plane": "over 50"}, "electron_density_of_states_mass_mₑ": 14, "effective_density_of_conduction_states_at_300_K_per_cm3": 1.3e+21, "conduction_bottom_at": "Γ", "distance_to_the_next_conduction_band_of_its_spin_eV": 0.0, "distance_to_the_conduction_bottom_of_the_other_spin_eV": 3.74, "hole_mass_mₑ": "over 50", "hole_masses_by_direction_mₑ": {"along b": "over 50", "at 5° from a": "over 50", "at 5° from the normal to the ab plane": "over 50"}, "hole_density_of_states_mass_mₑ": 24, "effective_density_of_valence_states_at_300_K_per_cm3": 3e+21, "valence_top_at": "Γ", "distance_to_the_next_valence_band_of_its_spin_eV": 0.0, "distance_to_the_valence_top_of_the_other_spin_eV": 1.14}, "ground_state": {"method": "r²SCAN", "program": "dft", "energy_above_hull_meV_per_atom": 18, "magnetic_order": "ferromagnetic", "kind_of_order_is_decided_in_this_method": false}, "notes_on_the_results": {"notes": ["Electrons, whose edge lies at Γ: 24.2 mₑ along b, 190 along c and 440 normal to the bc plane, with a harmonic mean of 61. Their density-of-states mass, that of one band with both spins which would hold as many carriers as all their valleys do, is 13.8 mₑ. At the edge's own wavevector, the next band of its spin lies 0.11 eV higher. Among the states within 0.1 eV of the edge, that vertical distance falls to zero. The other spin's edge lies about 3.74 eV higher.", "Holes, whose edge lies at Γ: 59 mₑ along b, 960 at 5° from a and 2300 at 5° from the normal to the ab plane, with a harmonic mean of 160. Their density-of-states mass, that of one band with both spins which would hold as many carriers as all their valleys do, is 24.3 mₑ. At the edge's own wavevector, the next band of its spin lies 0.02 eV lower. Among the states within 0.1 eV of the edge, that vertical distance falls to zero. The other spin's edge lies about 1.14 eV lower.", "The gap of these bands, 0.90 eV, is well under HSE06's, 5.11, so their edges may be other states than the real ones, or have other shapes.", "The remaining notes are on the crystal's structure and ground state.", "Its Eu has a moment of about 6 μB, which marks it as trivalent, or nearly so. The real trivalent ion has no moment in its ground state, since its orbital moment, which is left out here, cancels its spin. r²SCAN also puts its one empty majority-spin 4f level at or just above the Fermi level, which closes any real gap or makes it far too narrow.", "The magnetic order is undecided, since the lowest states are too close to rank with confidence."], "on_the_method": {"known_error": "We have no test on magnets or on bands as narrow as its electrons' and holes', whose masses depend strongly on the functional, and whose real carriers often hop as small polarons."}}, "run_times": {"this_property": ["r²SCAN single point with band energies, 5 runs (18 atoms, 144 k-points, spin-polarised): from 63 s (bands at 1 k-point) to 3.2 min (bands at 320 k-points) on 16 vCPUs (Intel Xeon), summing to 10 min.", "BoltzTraP2, band interpolation and Boltzmann transport (18 atoms, 8 bands, 79 irreducible k-points): 4 s on 4 vCPUs (AMD EPYC).", "Together these used 2.7 vCPU-hours."]}}